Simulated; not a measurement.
{"formula": "BaNiAtO6", "space_group": "C2", "property": "effective masses", "method": {"name": "r²SCAN+U without spin–orbit coupling or phonons, as the bare bands' conductivity masses, averaged over each edge's carriers at 300 K", "program": "The DFT code and BoltzTraP2 26.3.1"}, "notes": ["A carrier's mass is the harmonic mean over directions.", "The distance to the next band is the least at one k-point, among the states within 0.1 eV of the edge.", "A density-of-states mass is that of one band with both spins which would hold as many carriers.", "The moments are held in their order, which a real crystal may have lost at 300 K. Another order, even of nearly the same energy, can halve or double a heavy mass.", "These masses can depend strongly on the U, and with the same U two codes differed by a quarter in one of our tests. Real carriers in such a crystal may hop as small polarons, which are left out.", "Coordinates of k are in the reciprocal axes of the conventional cell.", "The remaining notes are on the crystal's structure and ground state.", "Nearly all the compounds of At from which the hull is built are copies of like elements' compounds, so a missing competing phase is likelier than usual.", "Spin–orbit coupling, left out unless a result names it, is strong in At. In our r²SCAN tests it raised four astatides' formation energies by 0.2 eV per At atom, lowered KAtF₄'s by as much, and narrowed the astatides' gaps by up to 0.9 eV.", "In our tests on oxides, the gap in r²SCAN with a U missed measured ones by 0.5 eV on average, and was about as often too wide as too narrow.", "r²SCAN+U can choose the wrong magnetic order, or give one to a crystal that really has none."], "caution": "Some of these results are doubtful; see the notes after them.", "structure": {"cell": {"a": 5.336, "b": 8.905, "c": 5.854, "beta": 91.77}, "sites": [["Ba", "2a", 0, 0, 0], ["Ni", "2b", 0, 0.6757, 0.5], ["At", "2b", 0, 0.3395, 0.5], ["O", "4c", 0.1208, 0.5192, 0.6863], ["O", "4c", 0.1856, 0.8198, 0.6807], ["O", "4c", 0.1871, 0.2045, 0.7093]], "relaxed_in": "r²SCAN+U (U = 2.4 eV on Ni)", "starting_structure": "a guess, made by putting other elements into another crystal's structure, with its cell estimated from like compounds, by learned potentials and a fit to DFT's volumes"}, "values": {"electron_mass_mₑ": 3.3, "electron_masses_by_direction_mₑ": {"at 23° from [101]": 1.8, "along b": 4.3, "at 18° from [10−1]": 8.1}, "electron_density_of_states_mass_mₑ": 2.5, "effective_density_of_conduction_states_at_300_K_per_cm3": 9.8e+19, "conduction_bottom_at": "zone-boundary point k = (0, 1, 0.5)", "distance_to_the_next_conduction_band_of_its_spin_eV": 0.57, "distance_to_the_conduction_bottom_of_the_other_spin_eV": 0.23, "hole_mass_mₑ": 5.8, "hole_masses_by_direction_mₑ": {"at 19° from [10−1]": 3.9, "at 14° from [101]": 7.6, "along b": 7.8}, "hole_density_of_states_mass_mₑ": 4.2, "effective_density_of_valence_states_at_300_K_per_cm3": 2.1e+20, "valence_top_at": "Γ", "distance_to_the_next_valence_band_of_its_spin_eV": 0.76, "distance_to_the_valence_top_of_the_other_spin_eV": 0.61}, "ground_state": {"method": "r²SCAN+U", "program": "dft", "energy_above_hull_meV_per_atom": 62, "magnetic_order": "ferromagnetic", "kind_of_order_is_decided_in_this_method": false}, "notes_on_the_results": {"notes": ["HSE06 puts the conduction bottom at Γ, so the electrons' masses may differ from these.", "The gap of these bands, 0.92 eV, is well under HSE06's, 2.21, but HSE06 can overstate the gaps of such compounds, so either may be the nearer.", "The remaining notes are on the crystal's structure and ground state.", "The crystal's relaxation began in space group P312 with 9 atoms in the primitive cell, and didn't keep that symmetry.", "The magnetic order is undecided, since the lowest states are too close to rank with confidence.", "The gap depends on the order: in r²SCAN+U and on the same k-points, another state, with opposed spins and no net moment, has a gap that is 0.08 eV wider."], "on_the_method": {"known_error": "We have no test on magnets or on bands as narrow as its electrons' and holes', whose masses depend strongly on the functional and the U, and whose real carriers often hop as small polarons."}}, "run_times": {"this_property": ["r²SCAN+U single point with band energies, 5 runs (9 atoms, 384 k-points, spin-polarised): from 55 s (bands at 74 k-points) to 2.0 min (bands at 297 k-points) on 16 vCPUs (Intel Xeon), summing to 6.9 min.", "BoltzTraP2, band interpolation and Boltzmann transport (9 atoms, 4 bands, 445 irreducible k-points): 6 s on 4 vCPUs (AMD EPYC).", "Together these used 1.9 vCPU-hours."]}}